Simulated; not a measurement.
{"formula": "PtS2", "space_group": "Fd-3m", "property": "band gap", "method": {"name": "HSE06, without phonons or spin–orbit coupling, but for the values that name the coupling", "program": "dft", "known_error": "In our tests on nine compounds of Pd, Pt or Ir without moments, none an oxide, fluoride or chloride, HSE06 missed the measured gap by 0.3 eV on average, either way."}, "notes": ["HSE06's band edges were sought on its k-mesh, at points where the ground state's bands lie at or near their edges, and where its own levels pointed to a narrower gap. So a place that symmetry doesn't fix is usually taken from those bands, and is only rough.", "The change that spin–orbit coupling makes to the gap is from HSE06 made self-consistent with it.", "Coordinates of k are in the reciprocal axes of the conventional cell."], "values": {"band_gap_eV": 2.11, "gap_type": "indirect", "valence_top_at": "near k = (0.5, 0, 0)", "conduction_bottom_at": "X", "least_direct_gap_eV": 2.2, "least_direct_gap_at": "X", "band_gap_with_spin_orbit_eV": 2.09, "least_direct_gap_with_spin_orbit_eV": 2.23}, "measured": ["Measured on PtS2 (P-3m1): band gap 0.95 eV.", "Measured on PtS2 (P-3m1): band gap 0.95 eV (layer-type structure)."], "structure": {"origin_choice": 2, "cell": {"a": 10}, "sites": [["Pt", "16c", 0, 0, 0], ["S", "32e", 0.2385, 0.2385, 0.2385]], "relaxed_in": "r²SCAN", "starting_structure": "a calculated one from the Alexandria database"}, "ground_state": {"method": "r²SCAN", "program": "dft", "energy_above_hull_meV_per_atom": 0, "band_gap_eV": 1.53, "band_gap_with_spin_orbit_eV": 1.49, "magnetic_order": "none"}, "run_times": {"this_property": ["HSE06 single point with band energies, 2 runs (12 atoms): 11 s (16 k-points, bands at 2 k-points) and 27 s (4×4×4 k-mesh, bands at 1 k-point) on 16 vCPUs (AMD EPYC).", "HSE06+SOC single point with band energies (12 atoms, 16 k-points, bands at 2 k-points): 79 s on 16 vCPUs (AMD EPYC).", "Together these used 31 vCPU-minutes."]}}